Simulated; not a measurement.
{"formula": "Pt2Bi3Te", "space_group": "P-3m1", "property": "optical response and colour of a metal", "method": {"name": "r²SCAN+rVV10", "program": "dft", "known_error": "In our tests on 21 metals, its reflectance near 633 nm missed the measured one by 4 percentage points in the median, but by 19 to 28 in copper, TiN and AuAl₂, and in an earlier test by 38 in VN."}, "notes": ["The spectrum is that of independent particles, without local fields or spin–orbit coupling. The free electrons' damping isn't calculated, but taken as 0.1 eV. The transitions between bands are smeared by 0.1 eV, and their lifetimes, which would smooth peaks and dips, are left out.", "A reflectance is a flat surface's at normal incidence, and the colour is that of its mirror reflection in daylight. They and ε are means over polarisations. The film is free-standing and has that mean ε, and the sunlight is AM1.5G. The sphere is far smaller than the wavelength, and a value for a range is a mean over photon energy.", "Local fields would change ε most for light polarised perpendicular to its layers.", "The lowest plasmon is taken as the first energy at which ε₁ rises through zero with an ε₂ under 2, or under 5 if that zero is sharp. The strongest peak of energy loss can lie far higher. Over 8 eV ε₁ often grazes zero, so the plasmon can be many eV wide, and another zero could have counted. Its energy hasn't been tested against measurement."], "caution": "The crystal's structure or ground state is in some doubt; see the notes after the results.", "values": {"unscreened_plasma_energy_of_free_electrons_eV": 4.6, "least_unscreened_plasma_energy_over_polarisations_eV": 3.98, "polarisation_of_plasmon_and_onset": "across c", "lowest_plasmon_eV": 16.91, "interband_onset_eV": null, "reflectance_percent": {"450 nm": 61, "550 nm": 61, "633 nm": 66, "650 nm": 67}, "permittivity_at_633_nm": {"ε1": -11, "ε2": 21}, "interband_ε2": {"0.5 eV": 115, "0.75 eV": 58, "1 eV": 42, "1.25 eV": 29, "1.5 eV": 24, "2 eV": 20, "3 eV": 12, "5 eV": 5.6}, "plasmonic_quality_−ε1/ε2_at_633_nm": 0.52, "colour_CIELAB": {"L*": 83, "a*": 4, "b*": 1, "C*": 4}, "sunlight_absorbed_by_an_opaque_piece_percent": 32, "daylight_through_a_10_nm_film_percent": 23, "width_of_hyperbolic_range_eV": 0.0, "absorption_of_a_small_sphere_in_water_um2_per_um3": {"400 to 700 nm": 15, "700 to 1350 nm": 4.0}, "mean_interband_ε2_from_800_to_2500_nm": 47}, "structure": {"cell": {"a": 8.121, "c": 5.548}, "sites": [["Pt", "1a", 0, 0, 0], ["Pt", "3e", 0.5, 0, 0], ["Bi", "6i", 0.1637, 0.8363, 0.2691], ["Te", "2d", "1/3", "2/3", 0.7769]], "relaxed_in": "r²SCAN+rVV10", "starting_structure": "a calculated one from the Alexandria database"}, "ground_state": {"method": "r²SCAN+rVV10", "program": "dft", "energy_above_hull_meV_per_atom": 22, "magnetic_order": "none"}, "notes_on_the_results": {"notes": ["The free electrons' plasma energy is 4.60 eV (4.9 across c and 4.0 along c). The plasmon is given for light polarised across c, where the crystal conducts best. That polarisation's ε₁ first rises through zero at 9.62 eV, but with an ε₂ of 2.1 that is too damped to count as a plasmon. With such a loss a zero counts only if its width is under a fifth of its energy, and this one's width is 3.11 eV. The lowest zero that is sharp, or has little loss, is the plasmon at 16.91 eV.", "For light polarised across c, the ε₂ of the transitions between bands is already over 1 at 0.3 eV, the lowest energy that is looked at, so no onset is given. A clear window, in which it stays under 1 just above the plasmon, is looked for only where the plasmon lies under 5 eV.", "At 633 nm, depending on the polarisation, it reflects 68% across c and 63% along c, a contrast of 5 points.", "The absorption of a small sphere of it in water has no strong, clear peak between 0.5 and 5 eV, but rises to 95 μm² per μm³ by 5 eV. The sphere's plasmon needs ε₁ near −3.5 and a small ε₂.", "From 4.27 eV to 4.41 eV, ε₁ is negative for one polarisation and positive for another, and that is the widest of several such stretches. But to count as hyperbolic it has to be larger in size than ε₂ in both, and no such range is 0.05 eV wide. Within that stretch it comes nearest at 4.36 eV, where ε is −3.9 + 6.9i across c and 0.35 + 8.3i along c.", "The remaining notes are on the crystal's structure and ground state.", "Another structure of this formula, one built by analogy with a form of Pt₂Bi₃Sb, in space group P2_1, lies 14 meV per atom below the crystal."]}, "run_times": {"this_property": ["r²SCAN+rVV10 single point with independent-particle optics (12 atoms, 243 k-points, 205 bands, k·p interpolation between the k-points): 61 s on 16 vCPUs (AMD EPYC)."]}}